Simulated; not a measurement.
{"formula": "Ga3AlSb4", "space_group": "P-43m", "property": "surface energy and band edges", "of": {"face": "(2 1 0)", "termination": "half a plane of Ga, with 2 Sb at 0.69 Å beneath it as cut"}, "method": {"name": "r²SCAN+rVV10 on a slab, with HSE06 for the band edges that are marked so", "program": "dft", "known_error": "In our tests on ten faces, ionisation energies were on average 0.4 eV off in HSE06 and 0.8 in r²SCAN, and up to 1.1 and 1.7 too low (MgO), and seven faces' affinities 0.3 and 0.4 eV off on average, and up to 0.9 and 1.2; the surface energy is untested."}, "notes": ["The band edges are the crystal's own, and leave out the face's states in the gap.", "The cut leaves half of one plane on each side, and a face that ends in a whole plane can have very different values.", "The cut breaks 7.2 Ga–Sb (2.65 Å) and 2.4 Al–Sb (2.66 Å) bonds per nm², for the two new faces together.", "The slab is bare and stoichiometric. A learned potential (PET-OMat) chose its cut and starting positions, from which r²SCAN+rVV10 relaxed it, with its middle held. A reconstruction may have been missed.", "The remaining notes are on the crystal's structure and ground state.", "Without spin–orbit coupling, a narrow gap in r²SCAN+rVV10 of a compound of Sb, Te, Hg or Tl can be too wide as well as too narrow.", "With spin–orbit coupling a gap in r²SCAN+rVV10 is usually too narrow, so it needn't be nearer the real one than the gap without."], "caution": "Some of these results are doubtful; see the notes after them.", "values": {"surface_energy_J_per_m2": 0.95, "ionisation_energy_eV": 4.61, "electron_affinity_eV": 3.89, "ionisation_energy_hse06_eV": 4.72, "electron_affinity_hse06_eV": 3.66, "gap_at_face_eV": 0.24, "filled_surface_states_above_valence_top_eV": 0.3, "empty_surface_states_below_conduction_bottom_eV": 0.18, "tensile_surface_stress_averaged_over_directions_N_per_m": 1.1, "outer_atoms_move_out_from_slab_middle_A": {"Ga": {"least": -0.99, "greatest": -0.82}}}, "structure": {"cell": {"a": 6.119}, "sites": [["Ga", "3c", 0, 0.5, 0.5], ["Al", "1a", 0, 0, 0], ["Sb", "4e", 0.2507, 0.2507, 0.2507]], "relaxed_in": "r²SCAN+rVV10", "starting_structure": "an ordered model of a disordered alloy, made by putting other elements into a structure from the Materials Project or the Crystallography Open Database and relaxing it with the learned potential PET-OMat", "slab": {"atoms": 96, "thickness_A": 16.4, "surface_cell": {"a": 12.24, "b": 13.68, "gamma": 90.0}}}, "ground_state": {"method": "r²SCAN+rVV10", "program": "dft", "energy_above_hull_meV_per_atom": 2, "magnetic_order": "none"}, "notes_on_the_results": {"notes": ["Relaxing forms new Ga–Al bonds of 2.67 Å.", "It moves Ga atoms by up to 1.5 Å, so the values are of a face that has rearranged, and may no longer end as it was cut.", "The values leave out spin–orbit coupling, which takes the crystal's gap from 0.72 to 0.50 eV, and can move both band edges.", "Another cut of this face gives 0.86 J/m², as the mean of its two sides."]}, "run_times": {"this_property": ["The learned potential PET-OMat, first guess at the structure, which DFT may not use (8 atoms): 7 s on 4 vCPUs (Intel Xeon).", "The learned potential PET-OMat, screening and relaxations of candidate slabs, 3 runs (at most 128 atoms): from 81 s (1 face) to 2.8 min (9 faces) on 16 vCPUs, summing to 5.5 min.", "r²SCAN+rVV10 single point, 19 runs: from 14 s (32 atoms, 6 k-points, cell with vacuum) to 2.5 min (48 atoms, 36 k-points, cell with vacuum) on 16 vCPUs (AMD EPYC), summing to 17 min.", "r²SCAN+rVV10 single point, 6 runs: from 11 s (8 atoms, 150 k-points) to 90 s (8 atoms, 864 k-points) on 4 vCPUs, summing to 3.4 min.", "r²SCAN+rVV10 relaxation in a fixed cell, 10 runs (cell with vacuum): from 12 s (32 atoms, 16 k-points, 2 steps) to 3.0 min (96 atoms, 4 k-points, 8 steps) on 16 vCPUs (AMD EPYC), summing to 11 min.", "r²SCAN+rVV10 single point with band energies, 5 runs (cell with vacuum): from 29 s (32 atoms, 25 k-points, bands at 11 k-points) to 3.5 min (96 atoms, 9 k-points, bands at 12 k-points) on 16 vCPUs (AMD EPYC), summing to 8.6 min.", "r²SCAN+rVV10 single point with band energies (8 atoms, 5×5×5 k-mesh, bands at 1 k-point): 6 s on 4 vCPUs (AMD EPYC).", "HSE06 single point with band energies (8 atoms, 5×5×5 k-mesh, bands at 2 k-points): 36 s on 16 vCPUs (AMD EPYC).", "HSE06 single point, 4 runs (cell with vacuum): from 3.4 min (24 atoms, 9 k-points) to 24 min (32 atoms, 6 k-points) on 16 vCPUs (AMD EPYC), summing to 55 min.", "HSE06 single point (64 atoms, 4 k-points, cell with vacuum): 2.3 h on 32 vCPUs (Intel Xeon).", "Together these used 101 vCPU-hours.", "These runs were for 5 cuts of its faces together."]}}